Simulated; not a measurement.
{"material": "AuSn on GaP(001)", "family": "metallic compounds on III–V and II–VI semiconductors", "design": {"semiconductor": "GaP", "face": "(001)", "contact": "AuSn"}, "name": "AuSn on GaP(001)", "semiconductor": "GaP", "semiconductor_face": "(001)", "contact": "AuSn", "contact_structure": "relaxed from COD 1510301", "contact_space_group": "P6_3/mmc", "spin": "none, so any magnetic order is left out", "terminating_element": null, "segregated_element": null, "method": "Periodic cells of alternating semiconductor and contact, each with two interfaces and its own orientation of the contact, which takes the strain. The learned potential PET-MAD chose each cell's endings and arrangement. Our DFT code then relaxed all but the semiconductor's middle in r²SCAN (PAW, 480 eV). A barrier joins r²SCAN's Fermi level to the bulk's HSE06 band edges through the electrostatic potential in that middle, with spin–orbit coupling in the valence edge. It and the interface energy are means of the cell's two interfaces. The interface energy is against the bulk semiconductor and the strained contact, whose strain energy is the learned potential's, at the chemical potentials given, which are in the middle of any range that is left free, and against the pure element for any added atoms. That with no reservoir has each cell at the potentials that favour it least, of those that the two crystals allow. A relaxation has settled once its forces are under 0.12 eV/Å and the next step promises under 0.03 eV, or once they are under 0.35 eV/Å and two steps have gained under 0.03 eV.", "check_against_measurements": {"summary": "This method failed its comparison with measurements on such contacts. Against 47 published barriers of cleanly laid contacts on III–V crystals, nearly all pure metals and two on an antimony-covered face, it was 0.30 eV off (root mean square), and 0.19 eV too low on average. The difference between two contacts on one crystal was 0.22 eV off, which is worse than the 0.17 eV of predicting none, though the difference between two semiconductors under one metal did beat that. These compounds, the ordered alloys and interface energies are unchecked. So these values are this method's, and aren't known to be a real contact's.", "properties": {}}, "notes": ["every interface is clean and at 0 K; the search lets the outer 3 to 4 Å of each crystal mix, which for a reactive metal can take up most or all of the contact, as that may be only 11 Å thick", "the search is short and can miss the lowest arrangement, and the barriers have no image lowering or band bending", "the k-mesh is shifted to leave out the zone's centre, so states at a band's very edge aren't sampled; a negative barrier means that the Fermi level lies in the band, and its size is rough", "VASP supplied the band edges' small steps from the k-mesh to the true extrema, and the spin–orbit shift"], "caution": "Some of these results are doubtful; see the notes after them.", "electron_barrier_eV": 1.18, "hole_barrier_eV": 1.05, "hse06_band_gap_eV": 2.23, "interface_energy_J_per_m2": 0.74, "interface_energy_with_no_reservoir_J_per_m2": 1.09, "values_are": "means over the cells", "cells_without_a_result": 0, "barrier_standard_error_eV": 0.08, "barrier_standard_error_is": "from the 0.14 eV by which such a contact's cells usually scatter", "chemical_potentials_against_the_elements_eV": {"Ga": -0.53, "P": -0.53, "Au": -0.19, "Sn": -0.19}, "cells": [{"contact_face": "(0001)", "contact_strains_percent": [2.2, 1.1], "area_angstrom2": 118.8, "formula": "Au35Ga73P80Sn43", "electron_barrier_eV": 1.11, "hole_barrier_eV": 1.12, "interface_energy_J_per_m2": 0.64, "rough_electron_barriers_at_the_semiconductors_upper_and_lower_faces_from_the_field_in_its_middle_eV": [1.2, 1.02], "k_mesh": [4, 2, 1], "largest_force_eV_per_angstrom": 0.068, "relaxation_settled": true, "thickest_mixed_layer_angstrom": 0.0, "contact_atoms": 78, "contact_atoms_over_3.6_angstrom_from_the_semiconductors": 61, "structure_from_the_learned_potential": {"lattice_angstrom": [[-7.707, 0.0, 0.0], [-3.854, -15.415, 0.0], [-5.101, -6.662, 42.499]], "species": ["Sn", "Sn", "Sn", "Sn", "Sn", "Sn", "Sn", "Au", "Au", "Au", "Au", "Au", "Au", "Au", "Sn", "Sn", "Sn", "Sn", "Sn", "Sn", "Sn", "Ga", "P", "P", "P", "P", "P", "P", "P", "P", "Ga", "Ga", "Ga", "Ga", "Ga", "Ga", "Ga", "Ga", "P", "P", "P", "P", "P", "P", "P", "P", "Ga", "Ga", "Ga", "Ga", "Ga", "Ga", "Ga", "Ga", "P", "P", "P", "P", "P", "P", "P", "P", "Ga", "Ga", "Ga", "Ga", "Ga", "Ga", "Ga", "Ga", "P", "P", "P", "P", "P", "P", "P", "P", "Ga", "Ga", "Ga", "Ga", "Ga", "Ga", "Ga", "Ga", "P", "P", "P", "P", "P", "P", "P", "P", "Ga", "Ga", "Ga", "Ga", "Ga", "Ga", "Ga", "Ga", "P", "P", "P", "P", "P", "P", "P", "P", "Ga", "Ga", "Ga", "Ga", "Ga", "Ga", "Ga", "Ga", "P", "P", "P", "P", "P", "P", "P", "P", "Ga", "Ga", "Ga", "Ga", "Ga", "Ga", "Ga", "Ga", "P", "P", "P", "P", "P", "P", "P", "P", "Ga", "Ga", "Ga", "Ga", "Ga", "Ga", "Ga", "Ga", "P", "P", "P", "P", "P", "P", "P", "P", "Ga", "Ga", "Ga", "Ga", "Ga", "Ga", "Ga", "Ga", "P", "P", "P", "P", "P", "P", "P", "P", "Au", "Sn", "Sn", "Sn", "Sn", "Sn", "Sn", "Sn", "Sn", "Au", "Au", "Au", "Au", "Au", "Au", "Sn", "Sn", "Sn", "Sn", "Sn", "Sn", "Sn", "Au", "Au", "Au", "Au", "Au", "Au", "Au", "Sn", "Sn", "Sn", "Sn", "Sn", "Sn", "Sn", "Au", "Au", "Au", "Au", "Au", "Au", "Au", "Sn", "Sn", "Sn", "Sn", "Sn", "Sn", "Sn", "Au", "Au", "Au", "Au", "Au", "Au", "Au"], "cartesian_positions_angstrom": [[-9.358, -9.584, -18.179], [-9.263, -14.112, -18.042], [-5.332, -2.975, -17.739], [-1.567, -5.006, -18.0], [-5.444, -7.352, -17.849], [-1.504, -0.599, -17.929], [-5.38, -11.766, -17.83], [-3.908, -5.141, -16.369], [-7.649, -12.561, -16.319], [-7.692, -6.637, -16.294], [-3.869, -14.01, -16.385], [-7.58, -1.977, -16.169], [-3.73, -9.675, -16.294], [-7.923, -9.605, -15.934], [-2.241, -1.985, -14.723], [-5.364, -1.939, -14.631], [-9.62, -13.402, -14.656], [-5.802, -13.514, -14.62], [-5.71, -9.636, -14.528], [-5.804, -5.76, -14.606], [-1.978, -5.861, -14.647], [-9.877, -9.631, -14.346], [-1.923, -3.888, -12.986], [-5.723, 0.038, -12.99], [-1.974, -0.061, -12.975], [-5.773, -3.83, -12.929], [-9.686, -11.512, -12.937], [-5.734, -11.602, -12.901], [-5.728, -7.677, -12.892], [-1.99, -7.758, -12.93], [-7.701, -0.006, -11.65], [-7.72, -3.823, -11.59], [-3.834, -3.901, -11.574], [-7.72, -11.554, -11.597], [-7.705, -15.392, -11.556], [-7.724, -7.703, -11.6], [-3.843, -11.576, -11.505], [-3.843, -7.706, -11.491], [-7.708, -1.905, -10.246], [-7.712, -5.77, -10.246], [-3.85, -13.528, -10.222], [-3.851, -1.94, -10.246], [-7.707, -13.47, -10.218], [-7.707, -9.628, -10.237], [-3.846, -5.779, -10.172], [-3.858, -9.645, -10.173], [-1.928, -1.918, -8.865], [-5.776, -1.931, -8.868], [-9.632, -13.5, -8.846], [-5.778, -13.49, -8.849], [-1.908, -5.772, -8.835], [-5.796, -5.775, -8.846], [-9.622, -9.635, -8.836], [-5.795, -9.633, -8.833], [-1.92, -3.841, -7.496], [-5.776, -0.013, -7.498], [-1.93, -0.002, -7.497], [-5.787, -3.849, -7.497], [-9.626, -7.705, -7.489], [-5.788, -7.702, -7.491], [-9.633, -11.569, -7.495], [-5.782, -11.566, -7.492], [-3.853, -0.001, -6.125], [-7.708, -11.564, -6.124], [-7.706, -7.706, -6.119], [0.002, -0.0, -6.13], [-3.852, -11.56, -6.126], [-3.853, -7.706, -6.128], [-3.853, -3.852, -6.131], [-7.706, -3.849, -6.123], [-7.708, -13.488, -4.769], [-7.708, -9.634, -4.769], [-7.708, -5.781, -4.769], [-3.854, -13.488, -4.769], [-3.854, -9.634, -4.769], [-3.854, -5.781, -4.769], [-3.854, -1.927, -4.769], [-7.708, -1.927, -4.769], [-1.927, -1.927, -3.406], [-5.781, -13.488, -3.406], [-5.781, -9.634, -3.406], [-5.781, -1.927, -3.406], [-9.634, -13.488, -3.406], [-9.634, -9.634, -3.406], [-1.927, -5.781, -3.406], [-5.781, -5.781, -3.406], [-1.927, 0.0, -2.044], [-5.781, -11.561, -2.044], [-5.781, -7.708, -2.044], [-5.781, 0.0, -2.044], [-9.634, -11.561, -2.044], [-1.927, -7.708, -2.044], [-1.927, -3.854, -2.044], [-5.781, -3.854, -2.044], [-7.708, -3.854, -0.681], [-3.854, -15.415, -0.681], [-3.854, -11.561, -0.681], [-3.854, -3.854, -0.681], [-7.708, -15.415, -0.681], [-7.708, -11.561, -0.681], [-7.708, -7.708, -0.681], [-3.854, -7.708, -0.681], [-7.708, -1.927, 0.681], [-3.854, -13.488, 0.681], [-3.854, -9.634, 0.681], [-3.854, -1.927, 0.681], [-7.708, -13.488, 0.681], [-7.708, -9.634, 0.681], [-7.708, -5.781, 0.681], [-3.854, -5.781, 0.681], [-5.781, -5.781, 2.044], [-5.781, -1.927, 2.044], [-9.634, -13.488, 2.044], [-1.927, -5.781, 2.044], [-1.927, -1.927, 2.044], [-5.781, -13.488, 2.044], [-5.781, -9.634, 2.044], [-9.634, -9.634, 2.044], [-5.781, -3.854, 3.406], [-5.781, 0.0, 3.406], [-9.634, -11.561, 3.406], [-1.927, -3.854, 3.406], [-1.927, 0.0, 3.406], [-5.781, -11.561, 3.406], [-5.781, -7.708, 3.406], [-9.634, -7.708, 3.406], [-3.854, -7.708, 4.769], [-3.854, -3.854, 4.769], [-7.708, -15.415, 4.769], [-7.708, -7.708, 4.769], [-7.708, -3.854, 4.769], [-3.854, -15.415, 4.769], [-3.854, -11.561, 4.769], [-7.708, -11.561, 4.769], [-3.863, -5.788, 6.126], [-3.861, -1.92, 6.121], [-7.705, -13.483, 6.141], [-7.698, -5.791, 6.126], [-7.698, -1.922, 6.119], [-3.864, -13.485, 6.136], [-3.869, -9.639, 6.144], [-7.702, -9.639, 6.15], [-1.924, -1.905, 7.452], [-1.925, -5.792, 7.46], [-9.643, -9.637, 7.49], [-9.641, -13.484, 7.484], [-5.78, -5.794, 7.503], [-5.781, -13.476, 7.512], [-5.78, -1.944, 7.489], [-5.781, -9.628, 7.537], [-1.91, -3.84, 8.762], [-9.647, -7.713, 8.843], [-5.77, -3.866, 8.854], [-5.779, -7.704, 8.917], [-1.926, -0.001, 8.861], [-5.789, 0.002, 8.837], [-9.652, -11.566, 8.872], [-5.783, -11.568, 8.922], [-7.744, -3.843, 10.159], [-3.782, -3.887, 10.145], [-7.75, -7.664, 10.234], [-3.82, -7.665, 10.264], [-3.869, -0.017, 10.193], [-7.743, -11.575, 10.248], [0.008, 0.004, 10.212], [-3.839, -11.566, 10.277], [-7.776, -5.722, 11.56], [-7.759, -9.624, 11.583], [-3.792, -5.731, 11.608], [-3.906, -1.976, 11.508], [-7.646, -1.928, 11.555], [-7.762, -13.537, 11.59], [-3.821, -9.62, 11.646], [-3.821, -13.52, 11.644], [-5.79, -5.272, 12.74], [-1.904, -5.675, 13.288], [-1.947, -1.939, 13.085], [-5.75, -2.574, 13.249], [-9.603, -9.679, 13.397], [-5.822, -9.512, 13.236], [-5.822, -13.501, 13.247], [-9.609, -13.822, 13.398], [-6.269, -7.008, 14.685], [-9.109, -7.623, 15.08], [-5.342, -0.593, 15.023], [-9.302, -11.767, 15.074], [-2.35, -0.1, 14.965], [-1.734, -3.679, 15.077], [-6.379, -11.494, 14.932], [-7.831, -9.666, 16.608], [-7.871, -13.856, 16.551], [-4.041, -11.756, 16.484], [-7.785, -0.749, 16.482], [-4.059, -2.856, 16.482], [-7.854, -5.258, 16.69], [-3.979, -7.404, 16.562], [-1.424, -2.86, 17.75], [-5.3, -0.71, 17.874], [-5.279, -13.989, 17.621], [-9.194, -7.393, 17.912], [-5.237, -5.101, 17.646], [-9.256, -11.753, 17.901], [-5.268, -9.59, 17.727], [-2.747, -0.764, 19.181], [-10.557, -13.989, 19.186], [-6.596, -11.798, 19.217], [-2.791, -5.151, 19.154], [-6.61, -2.995, 19.182], [-2.844, -9.566, 19.252], [-6.593, -7.43, 19.197], [-1.472, -2.999, 20.566], [-5.36, -0.797, 20.63], [-5.333, -13.989, 20.562], [-9.204, -7.37, 20.682], [-5.351, -5.26, 20.509], [-9.206, -11.735, 20.62], [-5.369, -9.613, 20.651], [-7.972, -0.789, 21.987], [-7.897, -14.003, 21.905], [-4.086, -11.798, 22.035], [-7.902, -5.197, 21.946], [-4.032, -2.99, 21.903], [-7.872, -9.584, 22.005], [-4.031, -7.405, 22.008], [-1.521, -3.066, 23.414], [-5.519, -0.778, 23.399], [-5.44, -13.977, 23.426], [-9.14, -7.538, 23.552], [-5.36, -5.088, 23.278], [-9.253, -11.904, 23.344], [-5.259, -9.527, 23.512]]}, "structure_relaxed_in_r2scan": {"lattice_angstrom": [[-7.707, 0.0, 0.0], [-3.854, -15.415, 0.0], [-5.183, -6.633, 42.488]], "species": ["Sn", "Sn", "Sn", "Sn", "Sn", "Sn", "Sn", "Au", "Au", "Au", "Au", "Au", "Au", "Au", "Sn", "Sn", "Sn", "Sn", "Sn", "Sn", "Sn", "Ga", "P", "P", "P", "P", "P", "P", "P", "P", "Ga", "Ga", "Ga", "Ga", "Ga", "Ga", "Ga", "Ga", "P", "P", "P", "P", "P", "P", "P", "P", "Ga", "Ga", "Ga", "Ga", "Ga", "Ga", "Ga", "Ga", "P", "P", "P", "P", "P", "P", "P", "P", "Ga", "Ga", "Ga", "Ga", "Ga", "Ga", "Ga", "Ga", "P", "P", "P", "P", "P", "P", "P", "P", "Ga", "Ga", "Ga", "Ga", "Ga", "Ga", "Ga", "Ga", "P", "P", "P", "P", "P", "P", "P", "P", "Ga", "Ga", "Ga", "Ga", "Ga", "Ga", "Ga", "Ga", "P", "P", "P", "P", "P", "P", "P", "P", "Ga", "Ga", "Ga", "Ga", "Ga", "Ga", "Ga", "Ga", "P", "P", "P", "P", "P", "P", "P", "P", "Ga", "Ga", "Ga", "Ga", "Ga", "Ga", "Ga", "Ga", "P", "P", "P", "P", "P", "P", "P", "P", "Ga", "Ga", "Ga", "Ga", "Ga", "Ga", "Ga", "Ga", "P", "P", "P", "P", "P", "P", "P", "P", "Ga", "Ga", "Ga", "Ga", "Ga", "Ga", "Ga", "Ga", "P", "P", "P", "P", "P", "P", "P", "P", "Au", "Sn", "Sn", "Sn", "Sn", "Sn", "Sn", "Sn", "Sn", "Au", "Au", "Au", "Au", "Au", "Au", "Sn", "Sn", "Sn", "Sn", "Sn", "Sn", "Sn", "Au", "Au", "Au", "Au", "Au", "Au", "Au", "Sn", "Sn", "Sn", "Sn", "Sn", "Sn", "Sn", "Au", "Au", "Au", "Au", "Au", "Au", "Au", "Sn", "Sn", "Sn", "Sn", "Sn", "Sn", "Sn", "Au", "Au", "Au", "Au", "Au", "Au", "Au"], "cartesian_positions_angstrom": [[-9.339, -9.613, -18.222], [-9.264, -14.183, -18.031], [-5.315, -3.006, -17.762], [-1.57, -4.978, -17.988], [-5.38, -7.408, -17.782], [-1.529, -0.566, -17.913], [-5.358, -11.756, -17.776], [-3.87, -5.105, -16.345], [-7.634, -12.56, -16.31], [-7.668, -6.661, -16.278], [-3.826, -14.081, -16.349], [-7.552, -1.948, -16.192], [-3.704, -9.644, -16.318], [-7.936, -9.61, -15.949], [-2.226, -2.014, -14.757], [-5.376, -1.92, -14.63], [-9.598, -13.395, -14.648], [-5.781, -13.517, -14.633], [-5.709, -9.627, -14.567], [-5.799, -5.737, -14.616], [-1.937, -5.85, -14.644], [-9.85, -9.629, -14.364], [-1.928, -3.887, -12.977], [-5.743, 0.048, -12.983], [-1.978, -0.074, -13.0], [-5.789, -3.818, -12.927], [-9.693, -11.503, -12.937], [-5.746, -11.592, -12.927], [-5.74, -7.672, -12.917], [-1.993, -7.756, -12.938], [-7.719, 0.003, -11.671], [-7.728, -3.821, -11.595], [-3.844, -3.905, -11.593], [-7.723, -11.553, -11.62], [-7.706, -15.399, -11.585], [-7.725, -7.7, -11.622], [-3.857, -11.577, -11.529], [-3.855, -7.704, -11.519], [-7.714, -1.897, -10.245], [-7.716, -5.771, -10.244], [-3.859, -13.523, -10.224], [-3.855, -1.94, -10.249], [-7.71, -13.473, -10.229], [-7.71, -9.627, -10.242], [-3.855, -5.782, -10.178], [-3.863, -9.642, -10.185], [-1.933, -1.916, -8.874], [-5.78, -1.929, -8.879], [-9.635, -13.499, -8.864], [-5.785, -13.488, -8.861], [-1.914, -5.776, -8.847], [-5.802, -5.78, -8.854], [-9.627, -9.636, -8.853], [-5.797, -9.634, -8.848], [-1.922, -3.842, -7.5], [-5.778, -0.009, -7.501], [-1.932, 0.001, -7.498], [-5.789, -3.848, -7.5], [-9.629, -7.708, -7.492], [-5.79, -7.706, -7.491], [-9.634, -11.568, -7.498], [-5.784, -11.564, -7.493], [-3.855, -0.002, -6.132], [-7.71, -11.564, -6.13], [-7.709, -7.708, -6.125], [0.0, -0.001, -6.137], [-3.854, -11.56, -6.133], [-3.855, -7.707, -6.134], [-3.855, -3.852, -6.138], [-7.709, -3.85, -6.131], [-7.708, -13.488, -4.769], [-7.708, -9.634, -4.769], [-7.708, -5.781, -4.769], [-3.854, -13.488, -4.769], [-3.854, -9.634, -4.769], [-3.854, -5.781, -4.769], [-3.854, -1.927, -4.769], [-7.708, -1.927, -4.769], [-1.927, -1.927, -3.406], [-5.781, -13.488, -3.406], [-5.781, -9.634, -3.406], [-5.781, -1.927, -3.406], [-9.634, -13.488, -3.406], [-9.634, -9.634, -3.406], [-1.927, -5.781, -3.406], [-5.781, -5.781, -3.406], [-1.927, 0.0, -2.044], [-5.781, -11.561, -2.044], [-5.781, -7.708, -2.044], [-5.781, 0.0, -2.044], [-9.634, -11.561, -2.044], [-1.927, -7.708, -2.044], [-1.927, -3.854, -2.044], [-5.781, -3.854, -2.044], [-7.708, -3.854, -0.681], [-3.854, -15.415, -0.681], [-3.854, -11.561, -0.681], [-3.854, -3.854, -0.681], [-7.708, -15.415, -0.681], [-7.708, -11.561, -0.681], [-7.708, -7.708, -0.681], [-3.854, -7.708, -0.681], [-7.708, -1.927, 0.681], [-3.854, -13.488, 0.681], [-3.854, -9.634, 0.681], [-3.854, -1.927, 0.681], [-7.708, -13.488, 0.681], [-7.708, -9.634, 0.681], [-7.708, -5.781, 0.681], [-3.854, -5.781, 0.681], [-5.781, -5.781, 2.044], [-5.781, -1.927, 2.044], [-9.634, -13.488, 2.044], [-1.927, -5.781, 2.044], [-1.927, -1.927, 2.044], [-5.781, -13.488, 2.044], [-5.781, -9.634, 2.044], [-9.634, -9.634, 2.044], [-5.781, -3.854, 3.406], [-5.781, 0.0, 3.406], [-9.634, -11.561, 3.406], [-1.927, -3.854, 3.406], [-1.927, 0.0, 3.406], [-5.781, -11.561, 3.406], [-5.781, -7.708, 3.406], [-9.634, -7.708, 3.406], [-3.854, -7.708, 4.769], [-3.854, -3.854, 4.769], [-7.708, -15.415, 4.769], [-7.708, -7.708, 4.769], [-7.708, -3.854, 4.769], [-3.854, -15.415, 4.769], [-3.854, -11.561, 4.769], [-7.708, -11.561, 4.769], [-3.858, -5.787, 6.131], [-3.857, -1.924, 6.122], [-7.702, -13.485, 6.135], [-7.696, -5.789, 6.13], [-7.694, -1.926, 6.121], [-3.859, -13.487, 6.132], [-3.865, -9.637, 6.144], [-7.697, -9.637, 6.147], [-1.92, -1.916, 7.461], [-1.922, -5.796, 7.479], [-9.637, -9.637, 7.497], [-9.637, -13.492, 7.488], [-5.778, -5.797, 7.518], [-5.778, -13.484, 7.512], [-5.774, -1.956, 7.5], [-5.778, -9.627, 7.548], [-1.906, -3.844, 8.786], [-9.64, -7.716, 8.856], [-5.764, -3.876, 8.877], [-5.778, -7.701, 8.933], [-1.921, -0.01, 8.854], [-5.777, -0.009, 8.836], [-9.641, -11.572, 8.862], [-5.777, -11.575, 8.912], [-7.739, -3.855, 10.2], [-3.777, -3.891, 10.191], [-7.747, -7.674, 10.271], [-3.817, -7.67, 10.287], [-3.858, -0.031, 10.208], [-7.736, -11.584, 10.254], [0.015, -0.009, 10.21], [-3.828, -11.57, 10.274], [-7.823, -5.738, 11.598], [-7.765, -9.648, 11.594], [-3.751, -5.75, 11.635], [-3.908, -1.971, 11.536], [-7.632, -1.925, 11.561], [-7.737, -13.544, 11.59], [-3.82, -9.633, 11.643], [-3.788, -13.532, 11.625], [-5.79, -5.294, 12.672], [-1.912, -5.719, 13.355], [-1.93, -1.917, 13.102], [-5.762, -2.602, 13.265], [-9.621, -9.709, 13.391], [-5.816, -9.566, 13.23], [-5.774, -13.5, 13.222], [-9.59, -13.852, 13.367], [-6.247, -7.076, 14.627], [-9.104, -7.69, 15.099], [-5.324, -0.588, 15.008], [-9.355, -11.8, 15.063], [-2.397, -0.074, 14.955], [-1.709, -3.676, 15.079], [-6.476, -11.549, 14.899], [-7.776, -9.698, 16.587], [-7.803, -13.781, 16.504], [-4.094, -11.765, 16.422], [-7.82, -0.765, 16.421], [-4.042, -2.817, 16.462], [-7.762, -5.24, 16.624], [-3.979, -7.403, 16.532], [-1.415, -2.897, 17.755], [-5.348, -0.635, 17.828], [-5.252, -13.997, 17.675], [-9.214, -7.323, 17.879], [-5.197, -5.074, 17.668], [-9.303, -11.714, 17.884], [-5.241, -9.585, 17.76], [-2.758, -0.741, 19.195], [-10.573, -13.937, 19.227], [-6.603, -11.786, 19.281], [-2.797, -5.129, 19.197], [-6.618, -2.954, 19.189], [-2.855, -9.519, 19.274], [-6.619, -7.384, 19.172], [-1.481, -2.956, 20.594], [-5.323, -0.77, 20.587], [-5.321, -13.99, 20.633], [-9.166, -7.355, 20.648], [-5.344, -5.245, 20.518], [-9.174, -11.672, 20.615], [-5.363, -9.567, 20.67], [-7.937, -0.779, 21.943], [-7.884, -13.995, 21.91], [-4.072, -11.802, 22.034], [-7.896, -5.16, 21.928], [-4.05, -2.98, 21.909], [-7.853, -9.583, 22.03], [-4.031, -7.377, 21.981], [-1.574, -3.081, 23.461], [-5.559, -0.791, 23.375], [-5.471, -13.958, 23.516], [-9.213, -7.536, 23.484], [-5.429, -5.034, 23.307], [-9.298, -11.956, 23.349], [-5.322, -9.477, 23.526]]}}, {"contact_face": "(0001)", "contact_strains_percent": [6.2, 2.2], "area_angstrom2": 89.1, "formula": "Au24Ga47P51Sn31", "electron_barrier_eV": 1.24, "hole_barrier_eV": 1.0, "interface_energy_J_per_m2": 0.7, "k_mesh": [4, 2, 1], "largest_force_eV_per_angstrom": 0.079, "relaxation_settled": true, "thickest_mixed_layer_angstrom": 1.2, "contact_atoms": 55, "contact_atoms_over_3.6_angstrom_from_the_semiconductors": 40, "structure_from_the_learned_potential": {"lattice_angstrom": [[-7.707, 0.0, 0.0], [-3.854, -11.561, 0.0], [1.883, 4.076, 38.167]], "species": ["Sn", "Sn", "Sn", "Sn", "Sn", "Au", "Au", "Au", "Sn", "Sn", "Sn", "Au", "Au", "P", "Sn", "P", "P", "Sn", "Ga", "Ga", "Ga", "Ga", "Ga", "P", "P", "P", "P", "P", "P", "Ga", "Ga", "Ga", "Ga", "Ga", "Ga", "P", "P", "P", "P", "P", "P", "Ga", "Ga", "Ga", "Ga", "Ga", "Ga", "P", "P", "P", "P", "P", "P", "Ga", "Ga", "Ga", "Ga", "Ga", "Ga", "P", "P", "P", "P", "P", "P", "Ga", "Ga", "Ga", "Ga", "Ga", "Ga", "P", "P", "P", "P", "P", "P", "Ga", "Ga", "Ga", "Ga", "Ga", "Ga", "P", "P", "P", "P", "P", "P", "Ga", "Ga", "Ga", "Ga", "Ga", "Ga", "P", "P", "P", "P", "P", "P", "Ga", "Ga", "Ga", "Ga", "Ga", "Ga", "P", "P", "P", "P", "P", "P", "Sn", "Sn", "Sn", "Sn", "Sn", "Sn", "Au", "Au", "Au", "Au", "Sn", "Sn", "Sn", "Sn", "Sn", "Au", "Au", "Au", "Au", "Au", "Sn", "Sn", "Sn", "Sn", "Sn", "Au", "Au", "Au", "Au", "Au", "Sn", "Sn", "Sn", "Sn", "Sn", "Au", "Au", "Au", "Au", "Au"], "cartesian_positions_angstrom": [[-8.481, -11.094, -14.168], [-4.649, -8.734, -14.126], [-8.421, -6.324, -14.173], [-4.35, -4.157, -14.248], [-0.791, -1.797, -13.847], [-6.249, -4.597, -12.401], [-0.438, 0.158, -11.986], [-8.143, -7.839, -11.981], [-2.574, -3.687, -11.875], [-3.237, -7.715, -11.817], [-7.026, -11.398, -11.729], [-7.973, -2.666, -10.819], [-4.205, -5.509, -10.589], [-3.714, -1.921, -10.332], [-7.77, -5.562, -10.455], [-3.762, -9.748, -10.31], [-7.632, -9.434, -10.241], [-6.009, -1.981, -9.159], [-5.671, -9.54, -8.923], [-9.586, -9.67, -8.911], [-2.3, -5.741, -8.914], [-1.86, -1.949, -8.877], [-5.749, -5.815, -8.689], [-9.672, -7.696, -7.563], [-5.716, -11.532, -7.575], [-9.601, -11.566, -7.514], [-1.965, -3.86, -7.492], [-5.793, -3.856, -7.421], [-5.757, -7.741, -7.418], [-7.746, -7.701, -6.147], [-7.752, -3.858, -6.108], [-3.822, -7.714, -6.108], [-3.845, -3.835, -6.095], [-3.791, -0.017, -6.163], [-7.692, 0.004, -6.142], [-7.708, -5.781, -4.769], [-7.708, -1.927, -4.769], [-3.854, -5.781, -4.769], [-3.854, -1.927, -4.769], [-7.708, -9.634, -4.769], [-3.854, -9.634, -4.769], [-5.781, -9.634, -3.406], [-5.781, -5.781, -3.406], [-9.634, -9.634, -3.406], [-1.927, -5.781, -3.406], [-1.927, -1.927, -3.406], [-5.781, -1.927, -3.406], [-5.781, -7.708, -2.044], [-5.781, -3.854, -2.044], [-9.634, -7.708, -2.044], [-1.927, -3.854, -2.044], [-1.927, 0.0, -2.044], [-5.781, 0.0, -2.044], [-3.854, -11.561, -0.681], [-3.854, -7.708, -0.681], [-7.708, -11.561, -0.681], [-7.708, -7.708, -0.681], [-7.708, -3.854, -0.681], [-3.854, -3.854, -0.681], [-3.854, -9.634, 0.681], [-3.854, -5.781, 0.681], [-7.708, -9.634, 0.681], [-7.708, -5.781, 0.681], [-7.708, -1.927, 0.681], [-3.854, -1.927, 0.681], [-5.781, -1.927, 2.044], [-9.634, -9.634, 2.044], [-1.927, -1.927, 2.044], [-5.781, -9.634, 2.044], [-5.781, -5.781, 2.044], [-9.634, -5.781, 2.044], [-5.781, 0.0, 3.406], [-9.634, -7.708, 3.406], [-1.927, 0.0, 3.406], [-5.781, -7.708, 3.406], [-5.781, -3.854, 3.406], [-1.927, -3.854, 3.406], [-3.854, -3.854, 4.769], [-7.708, -11.561, 4.769], [-7.708, -3.854, 4.769], [-3.854, -11.561, 4.769], [-3.854, -7.708, 4.769], [-7.708, -7.708, 4.769], [-3.851, -1.924, 6.139], [-7.702, -9.64, 6.138], [-7.712, -1.925, 6.136], [-3.857, -9.638, 6.137], [-3.855, -5.779, 6.123], [-7.71, -5.783, 6.123], [-1.928, -5.769, 7.476], [-5.782, -5.789, 7.474], [-9.634, -9.646, 7.489], [-5.782, -1.912, 7.489], [-5.778, -9.628, 7.509], [-1.925, -1.933, 7.509], [-9.639, -7.706, 8.817], [-5.786, -3.857, 8.816], [-5.777, -7.692, 8.871], [-1.922, -3.868, 8.874], [-5.787, 0.0, 8.888], [-5.774, -11.562, 8.88], [-3.817, -7.703, 10.205], [-7.743, -7.67, 10.187], [-3.891, -3.886, 10.188], [-7.668, -3.858, 10.21], [-3.844, -0.003, 10.235], [-7.714, -0.003, 10.262], [-3.838, -5.797, 11.585], [-7.696, -5.768, 11.594], [-3.856, -1.972, 11.552], [-3.892, -9.611, 11.607], [-7.722, -9.589, 11.543], [-7.727, -1.954, 11.613], [-5.756, -6.206, 13.261], [-1.916, -5.359, 13.275], [-5.851, -9.293, 13.288], [-1.974, -2.272, 13.293], [-5.755, -2.032, 13.268], [-9.627, -9.505, 13.248], [-6.308, -11.564, 14.752], [-5.461, -4.12, 14.918], [-5.38, 0.02, 14.934], [-9.346, -7.453, 14.946], [-4.021, -6.68, 16.328], [-3.984, -11.343, 16.316], [-4.035, -2.093, 16.377], [-7.88, -4.415, 16.393], [-7.774, -9.31, 16.317], [-5.204, -8.995, 17.329], [-9.084, -6.633, 17.6], [-5.263, -4.508, 17.665], [-1.409, -2.074, 17.301], [-9.153, -11.355, 17.74], [-6.512, -6.907, 18.878], [-2.651, -4.503, 18.922], [-6.547, -2.216, 18.779], [-6.466, -11.489, 18.904], [-10.398, -9.036, 18.761], [-5.204, -9.295, 20.181], [-9.055, -7.056, 20.38], [-5.193, -4.821, 20.391], [-1.333, -2.3, 20.143], [-8.941, -11.812, 20.43], [-4.004, -7.048, 21.722], [-7.892, -4.682, 21.694], [-3.962, -2.516, 21.669], [-3.955, -11.566, 21.489], [-7.825, -9.308, 21.7], [-5.248, -9.265, 23.034], [-9.218, -6.979, 23.21], [-5.385, -4.666, 23.213], [-1.398, -2.384, 22.944], [-9.162, -11.428, 23.161]]}, "structure_relaxed_in_r2scan": {"lattice_angstrom": [[-7.707, 0.0, 0.0], [-3.854, -11.561, 0.0], [1.815, 4.251, 38.181]], "species": ["Sn", "Sn", "Sn", "Sn", "Sn", "Au", "Au", "Au", "Sn", "Sn", "Sn", "Au", "Au", "P", "Sn", "P", "P", "Sn", "Ga", "Ga", "Ga", "Ga", "Ga", "P", "P", "P", "P", "P", "P", "Ga", "Ga", "Ga", "Ga", "Ga", "Ga", "P", "P", "P", "P", "P", "P", "Ga", "Ga", "Ga", "Ga", "Ga", "Ga", "P", "P", "P", "P", "P", "P", "Ga", "Ga", "Ga", "Ga", "Ga", "Ga", "P", "P", "P", "P", "P", "P", "Ga", "Ga", "Ga", "Ga", "Ga", "Ga", "P", "P", "P", "P", "P", "P", "Ga", "Ga", "Ga", "Ga", "Ga", "Ga", "P", "P", "P", "P", "P", "P", "Ga", "Ga", "Ga", "Ga", "Ga", "Ga", "P", "P", "P", "P", "P", "P", "Ga", "Ga", "Ga", "Ga", "Ga", "Ga", "P", "P", "P", "P", "P", "P", "Sn", "Sn", "Sn", "Sn", "Sn", "Sn", "Au", "Au", "Au", "Au", "Sn", "Sn", "Sn", "Sn", "Sn", "Au", "Au", "Au", "Au", "Au", "Sn", "Sn", "Sn", "Sn", "Sn", "Au", "Au", "Au", "Au", "Au", "Sn", "Sn", "Sn", "Sn", "Sn", "Au", "Au", "Au", "Au", "Au"], "cartesian_positions_angstrom": [[-8.458, -11.192, -14.172], [-4.707, -8.932, -14.062], [-8.423, -6.451, -14.188], [-4.393, -4.412, -14.222], [-0.722, -1.823, -13.812], [-6.284, -4.36, -12.36], [-0.406, 0.151, -11.951], [-8.149, -7.818, -11.92], [-2.596, -3.579, -12.016], [-3.265, -7.669, -11.887], [-6.995, -11.379, -11.74], [-8.012, -2.669, -10.8], [-4.184, -5.448, -10.625], [-3.74, -1.917, -10.376], [-7.758, -5.528, -10.473], [-3.741, -9.704, -10.318], [-7.623, -9.436, -10.223], [-6.014, -1.955, -9.204], [-5.654, -9.547, -8.928], [-9.584, -9.655, -8.91], [-2.281, -5.746, -8.897], [-1.898, -1.962, -8.912], [-5.75, -5.814, -8.712], [-9.663, -7.695, -7.548], [-5.728, -11.547, -7.588], [-9.608, -11.561, -7.522], [-1.977, -3.851, -7.49], [-5.803, -3.849, -7.448], [-5.744, -7.737, -7.427], [-7.736, -7.7, -6.151], [-7.754, -3.858, -6.124], [-3.817, -7.714, -6.108], [-3.861, -3.837, -6.107], [-3.797, -0.016, -6.174], [-7.7, 0.004, -6.157], [-7.708, -5.781, -4.769], [-7.708, -1.927, -4.769], [-3.854, -5.781, -4.769], [-3.854, -1.927, -4.769], [-7.708, -9.634, -4.769], [-3.854, -9.634, -4.769], [-5.781, -9.634, -3.406], [-5.781, -5.781, -3.406], [-9.634, -9.634, -3.406], [-1.927, -5.781, -3.406], [-1.927, -1.927, -3.406], [-5.781, -1.927, -3.406], [-5.781, -7.708, -2.044], [-5.781, -3.854, -2.044], [-9.634, -7.708, -2.044], [-1.927, -3.854, -2.044], [-1.927, 0.0, -2.044], [-5.781, 0.0, -2.044], [-3.854, -11.561, -0.681], [-3.854, -7.708, -0.681], [-7.708, -11.561, -0.681], [-7.708, -7.708, -0.681], [-7.708, -3.854, -0.681], [-3.854, -3.854, -0.681], [-3.854, -9.634, 0.681], [-3.854, -5.781, 0.681], [-7.708, -9.634, 0.681], [-7.708, -5.781, 0.681], [-7.708, -1.927, 0.681], [-3.854, -1.927, 0.681], [-5.781, -1.927, 2.044], [-9.634, -9.634, 2.044], [-1.927, -1.927, 2.044], [-5.781, -9.634, 2.044], [-5.781, -5.781, 2.044], [-9.634, -5.781, 2.044], [-5.781, 0.0, 3.406], [-9.634, -7.708, 3.406], [-1.927, 0.0, 3.406], [-5.781, -7.708, 3.406], [-5.781, -3.854, 3.406], [-1.927, -3.854, 3.406], [-3.854, -3.854, 4.769], [-7.708, -11.561, 4.769], [-7.708, -3.854, 4.769], [-3.854, -11.561, 4.769], [-3.854, -7.708, 4.769], [-7.708, -7.708, 4.769], [-3.845, -1.923, 6.14], [-7.699, -9.638, 6.138], [-7.706, -1.924, 6.137], [-3.853, -9.636, 6.137], [-3.851, -5.779, 6.129], [-7.705, -5.782, 6.129], [-1.924, -5.767, 7.488], [-5.777, -5.791, 7.488], [-9.629, -9.648, 7.493], [-5.776, -1.913, 7.496], [-5.774, -9.628, 7.511], [-1.918, -1.93, 7.514], [-9.624, -7.707, 8.826], [-5.775, -3.853, 8.83], [-5.769, -7.698, 8.877], [-1.916, -3.86, 8.879], [-5.777, 0.002, 8.89], [-5.767, -11.557, 8.883], [-3.806, -7.702, 10.215], [-7.729, -7.677, 10.212], [-3.878, -3.877, 10.212], [-7.663, -3.859, 10.223], [-3.838, 0.002, 10.253], [-7.704, 0.003, 10.272], [-3.82, -5.792, 11.581], [-7.686, -5.768, 11.594], [-3.843, -1.957, 11.571], [-3.859, -9.606, 11.619], [-7.68, -9.597, 11.57], [-7.734, -1.947, 11.613], [-5.738, -6.178, 13.256], [-1.9, -5.367, 13.278], [-5.796, -9.267, 13.313], [-1.961, -2.266, 13.323], [-5.772, -2.002, 13.244], [-9.597, -9.516, 13.25], [-6.4, -11.54, 14.731], [-5.442, -4.069, 14.905], [-5.431, 0.016, 14.962], [-9.273, -7.463, 14.957], [-4.022, -6.754, 16.248], [-4.024, -11.38, 16.271], [-3.96, -2.096, 16.361], [-7.923, -4.463, 16.291], [-7.703, -9.364, 16.247], [-5.209, -8.998, 17.42], [-9.158, -6.649, 17.613], [-5.324, -4.569, 17.59], [-1.356, -2.14, 17.353], [-9.155, -11.347, 17.744], [-6.54, -6.916, 18.918], [-2.682, -4.501, 18.934], [-6.54, -2.25, 18.856], [-6.487, -11.504, 18.976], [-10.452, -9.09, 18.842], [-5.222, -9.31, 20.278], [-9.043, -7.086, 20.365], [-5.217, -4.774, 20.322], [-1.327, -2.32, 20.173], [-8.952, -11.789, 20.44], [-4.004, -7.072, 21.631], [-7.901, -4.696, 21.654], [-3.972, -2.539, 21.6], [-3.959, -11.589, 21.498], [-7.794, -9.338, 21.653], [-5.303, -9.282, 23.162], [-9.247, -6.903, 23.182], [-5.436, -4.613, 23.138], [-1.467, -2.448, 22.958], [-9.276, -11.345, 23.155]]}}, {"contact_face": "(10-10)", "contact_strains_percent": [0.1, -2.8], "area_angstrom2": 118.8, "formula": "Au30Ga64P71Sn40", "electron_barrier_eV": 1.21, "hole_barrier_eV": 1.03, "interface_energy_J_per_m2": 0.89, "k_mesh": [6, 2, 1], "largest_force_eV_per_angstrom": 0.096, "relaxation_settled": true, "thickest_mixed_layer_angstrom": 0.0, "contact_atoms": 70, "contact_atoms_over_3.6_angstrom_from_the_semiconductors": 54, "structure_from_the_learned_potential": {"lattice_angstrom": [[3.854, 3.854, 0.0], [-15.415, 15.415, 0.0], [0.398, 3.306, 37.542]], "species": ["Au", "Au", "Au", "Au", "Au", "Au", "Sn", "Au", "Au", "Sn", "Au", "Au", "Sn", "Sn", "Sn", "Sn", "Sn", "Sn", "Sn", "Sn", "P", "P", "P", "P", "P", "P", "P", "P", "Ga", "Ga", "Ga", "Ga", "Ga", "Ga", "Ga", "Ga", "P", "P", "P", "P", "P", "P", "P", "P", "Ga", "Ga", "Ga", "Ga", "Ga", "Ga", "Ga", "Ga", "P", "P", "P", "P", "P", "P", "P", "P", "Ga", "Ga", "Ga", "Ga", "Ga", "Ga", "Ga", "Ga", "P", "P", "P", "P", "P", "P", "P", "P", "Ga", "Ga", "Ga", "Ga", "Ga", "Ga", "Ga", "Ga", "P", "P", "P", "P", "P", "P", "P", "P", "Ga", "Ga", "Ga", "Ga", "Ga", "Ga", "Ga", "Ga", "P", "P", "P", "P", "P", "P", "P", "P", "Ga", "Ga", "Ga", "Ga", "Ga", "Ga", "Ga", "Ga", "P", "P", "P", "P", "P", "P", "P", "P", "Ga", "Ga", "Ga", "Ga", "Ga", "Ga", "Ga", "Ga", "P", "P", "P", "P", "P", "P", "P", "P", "Ga", "Ga", "Ga", "Ga", "Ga", "Ga", "Ga", "Ga", "P", "P", "P", "P", "P", "P", "P", "Sn", "Sn", "Sn", "Sn", "Sn", "Sn", "Sn", "Sn", "Au", "Au", "Sn", "Au", "Au", "Au", "Au", "Sn", "Au", "Au", "Au", "Au", "Sn", "Sn", "Sn", "Sn", "Sn", "Sn", "Sn", "Sn", "Sn", "Sn", "Au", "Au", "Au", "Au", "Au", "Au", "Au", "Au", "Au", "Au", "Sn", "Sn", "Sn", "Sn", "Sn", "Sn", "Sn", "Sn", "Sn", "Sn"], "cartesian_positions_angstrom": [[-4.172, 9.296, -15.02], [-10.944, 16.906, -14.453], [-1.942, 5.541, -14.97], [-0.855, 2.846, -14.832], [-8.151, 14.041, -14.313], [-6.984, 8.719, -14.629], [1.806, 2.664, -13.72], [-5.569, 11.232, -13.568], [-9.957, 11.997, -13.651], [-2.061, 7.892, -13.703], [-13.231, 15.29, -13.665], [0.759, 5.262, -13.942], [-7.763, 11.578, -12.114], [-11.526, 19.193, -11.916], [-11.104, 15.407, -11.905], [-8.098, 15.356, -11.786], [-4.263, 7.686, -11.787], [-7.247, 7.752, -11.935], [-3.57, 3.868, -11.848], [-0.605, 3.94, -11.9], [-11.503, 17.303, -10.192], [-7.689, 13.391, -10.241], [-7.696, 9.683, -10.304], [-0.029, 1.942, -10.288], [-11.541, 13.487, -10.206], [-3.842, 9.682, -10.235], [-3.861, 5.776, -10.126], [-0.045, 5.792, -10.174], [-13.462, 13.511, -8.815], [-13.493, 17.342, -8.899], [-9.602, 9.614, -8.897], [-9.604, 13.423, -8.851], [-5.796, 9.707, -8.888], [1.929, 5.742, -8.859], [-1.95, 9.608, -8.815], [-1.939, 5.833, -8.781], [-9.614, 15.391, -7.517], [-5.792, 7.742, -7.533], [-1.929, 3.84, -7.507], [-13.486, 15.439, -7.492], [1.925, 3.832, -7.501], [-5.776, 11.58, -7.49], [-9.629, 11.52, -7.497], [-1.942, 7.726, -7.426], [-7.698, 7.713, -6.132], [-7.704, 11.562, -6.126], [-3.841, 3.856, -6.113], [-3.89, 7.712, -6.116], [3.854, 3.854, -6.125], [-0.005, 3.852, -6.129], [-11.557, 11.555, -6.127], [-11.542, 15.419, -6.134], [-7.708, 9.634, -4.769], [-7.708, 13.488, -4.769], [-3.854, 5.781, -4.769], [-3.854, 9.634, -4.769], [0.0, 1.927, -4.769], [0.0, 5.781, -4.769], [-11.561, 13.488, -4.769], [-11.561, 17.342, -4.769], [-5.781, 5.781, -3.406], [-5.781, 9.634, -3.406], [-1.927, 1.927, -3.406], [-1.927, 5.781, -3.406], [-9.634, 17.342, -3.406], [1.927, 1.927, -3.406], [-9.634, 9.634, -3.406], [-9.634, 13.488, -3.406], [-5.781, 7.708, -2.044], [-5.781, 11.561, -2.044], [-1.927, 3.854, -2.044], [-1.927, 7.708, -2.044], [-13.488, 15.415, -2.044], [1.927, 3.854, -2.044], [-9.634, 11.561, -2.044], [-9.634, 15.415, -2.044], [-3.854, 3.854, -0.681], [-3.854, 7.708, -0.681], [3.854, 3.854, -0.681], [0.0, 3.854, -0.681], [-11.561, 11.561, -0.681], [-11.561, 15.415, -0.681], [-3.854, 11.561, -0.681], [-7.708, 11.561, -0.681], [-3.854, 5.781, 0.681], [-3.854, 9.634, 0.681], [0.0, 1.927, 0.681], [0.0, 5.781, 0.681], [-11.561, 13.488, 0.681], [-11.561, 17.342, 0.681], [-7.708, 9.634, 0.681], [-7.708, 13.488, 0.681], [-1.927, 1.927, 2.044], [-1.927, 5.781, 2.044], [-9.634, 17.342, 2.044], [1.927, 1.927, 2.044], [-9.634, 9.634, 2.044], [-9.634, 13.488, 2.044], [-5.781, 5.781, 2.044], [-5.781, 9.634, 2.044], [-1.927, 3.854, 3.406], [-1.927, 7.708, 3.406], [-13.488, 15.415, 3.406], [1.927, 3.854, 3.406], [-9.634, 11.561, 3.406], [-9.634, 15.415, 3.406], [-5.781, 7.708, 3.406], [-5.781, 11.561, 3.406], [3.854, 3.854, 4.769], [0.0, 3.854, 4.769], [-11.561, 11.561, 4.769], [-11.561, 15.415, 4.769], [-3.854, 11.561, 4.769], [-7.708, 11.561, 4.769], [0.0, 7.708, 4.769], [-3.854, 7.708, 4.769], [0.023, 1.934, 6.106], [-0.013, 5.797, 6.115], [-11.566, 13.474, 6.139], [-11.572, 17.332, 6.116], [-7.704, 9.63, 6.144], [-7.715, 13.486, 6.157], [-3.856, 5.785, 6.144], [-3.849, 9.626, 6.148], [-1.913, 1.987, 7.416], [-5.777, 9.617, 7.509], [-9.628, 9.635, 7.51], [-9.659, 17.308, 7.47], [-1.921, 9.615, 7.518], [-1.921, 5.815, 7.498], [-9.653, 13.472, 7.525], [-13.484, 17.34, 7.489], [1.935, 3.934, 8.745], [-5.767, 11.547, 8.875], [-5.781, 7.686, 8.894], [-1.873, 3.88, 8.83], [-9.641, 11.542, 8.915], [-13.531, 15.368, 8.825], [-9.711, 15.41, 8.894], [-1.886, 7.704, 8.925], [-7.774, 15.356, 10.222], [-7.667, 11.535, 10.254], [-0.052, 0.104, 10.157], [0.075, 3.94, 10.159], [-3.854, 7.67, 10.248], [-3.857, 11.532, 10.261], [-3.739, 3.827, 10.232], [-11.659, 15.316, 10.251], [-7.737, 13.466, 11.624], [-7.707, 9.609, 11.633], [0.381, 2.029, 11.447], [-3.718, 5.732, 11.618], [-11.622, 13.397, 11.587], [0.238, 5.791, 11.641], [-3.882, 9.586, 11.632], [-12.388, 17.376, 11.765], [-9.65, 10.159, 13.233], [-1.885, 9.164, 13.17], [-1.483, 1.921, 13.265], [-13.285, 13.655, 13.541], [-1.754, 6.0, 13.335], [-9.648, 13.207, 13.358], [-5.8, 9.523, 13.376], [3.465, 3.338, 14.044], [-6.186, 11.812, 14.798], [-12.183, 16.037, 14.732], [-1.712, 3.919, 15.141], [-9.571, 15.428, 15.291], [-5.342, 7.258, 14.899], [-8.658, 10.224, 15.852], [1.012, 3.384, 15.346], [0.934, 0.747, 16.203], [-8.492, 12.965, 16.046], [-2.569, 7.72, 15.562], [-4.695, 9.755, 15.993], [-9.754, 17.58, 17.202], [2.291, 5.517, 16.949], [-0.122, 8.952, 16.235], [-3.436, 11.977, 16.813], [-7.182, 15.237, 16.898], [1.847, 1.681, 18.591], [-0.985, 4.896, 17.798], [-4.252, 8.108, 18.098], [-7.633, 11.23, 18.232], [-10.656, 14.374, 17.921], [-0.732, 2.567, 19.568], [-3.427, 5.687, 19.16], [-6.687, 8.669, 19.667], [-10.026, 11.829, 19.738], [-12.902, 14.826, 20.25], [1.341, 4.345, 19.397], [-1.448, 7.585, 18.276], [-4.992, 10.821, 18.894], [-8.204, 13.853, 19.221], [-10.961, 16.735, 19.538], [3.672, 3.804, 20.861], [0.52, 7.027, 20.287], [-2.344, 9.81, 20.086], [-5.632, 13.068, 20.497], [-8.643, 16.007, 21.065], [0.27, 3.592, 21.993], [-3.048, 6.702, 21.689], [-5.133, 9.749, 21.853], [-9.055, 12.939, 22.079], [-11.744, 16.278, 22.362]]}, "structure_relaxed_in_r2scan": {"lattice_angstrom": [[3.854, 3.854, 0.0], [-15.415, 15.415, 0.0], [0.437, 3.269, 37.554]], "species": ["Au", "Au", "Au", "Au", "Au", "Au", "Sn", "Au", "Au", "Sn", "Au", "Au", "Sn", "Sn", "Sn", "Sn", "Sn", "Sn", "Sn", "Sn", "P", "P", "P", "P", "P", "P", "P", "P", "Ga", "Ga", "Ga", "Ga", "Ga", "Ga", "Ga", "Ga", "P", "P", "P", "P", "P", "P", "P", "P", "Ga", "Ga", "Ga", "Ga", "Ga", "Ga", "Ga", "Ga", "P", "P", "P", "P", "P", "P", "P", "P", "Ga", "Ga", "Ga", "Ga", "Ga", "Ga", "Ga", "Ga", "P", "P", "P", "P", "P", "P", "P", "P", "Ga", "Ga", "Ga", "Ga", "Ga", "Ga", "Ga", "Ga", "P", "P", "P", "P", "P", "P", "P", "P", "Ga", "Ga", "Ga", "Ga", "Ga", "Ga", "Ga", "Ga", "P", "P", "P", "P", "P", "P", "P", "P", "Ga", "Ga", "Ga", "Ga", "Ga", "Ga", "Ga", "Ga", "P", "P", "P", "P", "P", "P", "P", "P", "Ga", "Ga", "Ga", "Ga", "Ga", "Ga", "Ga", "Ga", "P", "P", "P", "P", "P", "P", "P", "P", "Ga", "Ga", "Ga", "Ga", "Ga", "Ga", "Ga", "Ga", "P", "P", "P", "P", "P", "P", "P", "Sn", "Sn", "Sn", "Sn", "Sn", "Sn", "Sn", "Sn", "Au", "Au", "Sn", "Au", "Au", "Au", "Au", "Sn", "Au", "Au", "Au", "Au", "Sn", "Sn", "Sn", "Sn", "Sn", "Sn", "Sn", "Sn", "Sn", "Sn", "Au", "Au", "Au", "Au", "Au", "Au", "Au", "Au", "Au", "Au", "Sn", "Sn", "Sn", "Sn", "Sn", "Sn", "Sn", "Sn", "Sn", "Sn"], "cartesian_positions_angstrom": [[-4.282, 9.197, -14.991], [-10.974, 16.893, -14.448], [-1.996, 5.53, -14.969], [-0.845, 2.856, -14.868], [-8.155, 14.046, -14.278], [-7.053, 8.824, -14.579], [1.818, 2.684, -13.728], [-5.568, 11.271, -13.597], [-9.965, 12.024, -13.629], [-2.057, 7.908, -13.724], [-13.257, 15.278, -13.687], [0.751, 5.264, -13.965], [-7.754, 11.572, -12.11], [-11.516, 19.204, -11.909], [-11.091, 15.397, -11.935], [-8.072, 15.365, -11.764], [-4.28, 7.679, -11.806], [-7.298, 7.758, -11.914], [-3.551, 3.861, -11.879], [-0.586, 3.934, -11.882], [-11.51, 17.296, -10.209], [-7.677, 13.387, -10.236], [-7.703, 9.694, -10.283], [-0.032, 1.938, -10.275], [-11.539, 13.505, -10.206], [-3.838, 9.667, -10.239], [-3.854, 5.768, -10.148], [-0.04, 5.802, -10.178], [-13.466, 13.511, -8.832], [-13.49, 17.341, -8.908], [-9.604, 9.618, -8.889], [-9.598, 13.428, -8.862], [-5.789, 9.703, -8.895], [1.924, 5.74, -8.863], [-1.939, 9.606, -8.837], [-1.938, 5.828, -8.802], [-9.613, 15.395, -7.515], [-5.789, 7.736, -7.534], [-1.93, 3.842, -7.508], [-13.488, 15.437, -7.494], [1.926, 3.829, -7.499], [-5.771, 11.578, -7.486], [-9.628, 11.528, -7.49], [-1.941, 7.723, -7.438], [-7.694, 7.712, -6.136], [-7.702, 11.561, -6.13], [-3.842, 3.854, -6.122], [-3.887, 7.712, -6.126], [3.854, 3.853, -6.131], [-0.008, 3.849, -6.136], [-11.558, 11.555, -6.131], [-11.545, 15.417, -6.142], [-7.708, 9.634, -4.769], [-7.708, 13.488, -4.769], [-3.854, 5.781, -4.769], [-3.854, 9.634, -4.769], [0.0, 1.927, -4.769], [0.0, 5.781, -4.769], [-11.561, 13.488, -4.769], [-11.561, 17.342, -4.769], [-5.781, 5.781, -3.406], [-5.781, 9.634, -3.406], [-1.927, 1.927, -3.406], [-1.927, 5.781, -3.406], [-9.634, 17.342, -3.406], [1.927, 1.927, -3.406], [-9.634, 9.634, -3.406], [-9.634, 13.488, -3.406], [-5.781, 7.708, -2.044], [-5.781, 11.561, -2.044], [-1.927, 3.854, -2.044], [-1.927, 7.708, -2.044], [-13.488, 15.415, -2.044], [1.927, 3.854, -2.044], [-9.634, 11.561, -2.044], [-9.634, 15.415, -2.044], [-3.854, 3.854, -0.681], [-3.854, 7.708, -0.681], [3.854, 3.854, -0.681], [0.0, 3.854, -0.681], [-11.561, 11.561, -0.681], [-11.561, 15.415, -0.681], [-3.854, 11.561, -0.681], [-7.708, 11.561, -0.681], [-3.854, 5.781, 0.681], [-3.854, 9.634, 0.681], [0.0, 1.927, 0.681], [0.0, 5.781, 0.681], [-11.561, 13.488, 0.681], [-11.561, 17.342, 0.681], [-7.708, 9.634, 0.681], [-7.708, 13.488, 0.681], [-1.927, 1.927, 2.044], [-1.927, 5.781, 2.044], [-9.634, 17.342, 2.044], [1.927, 1.927, 2.044], [-9.634, 9.634, 2.044], [-9.634, 13.488, 2.044], [-5.781, 5.781, 2.044], [-5.781, 9.634, 2.044], [-1.927, 3.854, 3.406], [-1.927, 7.708, 3.406], [-13.488, 15.415, 3.406], [1.927, 3.854, 3.406], [-9.634, 11.561, 3.406], [-9.634, 15.415, 3.406], [-5.781, 7.708, 3.406], [-5.781, 11.561, 3.406], [3.854, 3.854, 4.769], [0.0, 3.854, 4.769], [-11.561, 11.561, 4.769], [-11.561, 15.415, 4.769], [-3.854, 11.561, 4.769], [-7.708, 11.561, 4.769], [0.0, 7.708, 4.769], [-3.854, 7.708, 4.769], [0.014, 1.936, 6.112], [-0.011, 5.797, 6.118], [-11.569, 13.476, 6.135], [-11.577, 17.333, 6.118], [-7.7, 9.629, 6.139], [-7.718, 13.486, 6.148], [-3.851, 5.786, 6.143], [-3.844, 9.629, 6.146], [-1.918, 1.986, 7.434], [-5.771, 9.613, 7.51], [-9.631, 9.634, 7.499], [-9.66, 17.309, 7.475], [-1.917, 9.628, 7.52], [-1.921, 5.809, 7.505], [-9.656, 13.466, 7.523], [-13.491, 17.335, 7.498], [1.937, 3.931, 8.755], [-5.77, 11.55, 8.855], [-5.768, 7.69, 8.903], [-1.894, 3.882, 8.851], [-9.638, 11.532, 8.9], [-13.536, 15.364, 8.826], [-9.705, 15.402, 8.878], [-1.893, 7.711, 8.913], [-7.768, 15.342, 10.212], [-7.664, 11.526, 10.249], [-0.052, 0.086, 10.19], [0.068, 3.936, 10.161], [-3.833, 7.689, 10.273], [-3.868, 11.541, 10.247], [-3.782, 3.85, 10.256], [-11.651, 15.326, 10.248], [-7.742, 13.451, 11.611], [-7.69, 9.6, 11.62], [0.375, 2.029, 11.453], [-3.726, 5.751, 11.651], [-11.599, 13.39, 11.555], [0.214, 5.798, 11.636], [-3.9, 9.622, 11.625], [-12.409, 17.354, 11.781], [-9.64, 10.108, 13.21], [-1.919, 9.537, 13.228], [-1.497, 1.885, 13.269], [-13.242, 13.562, 13.536], [-1.732, 5.763, 13.357], [-9.654, 13.163, 13.337], [-5.813, 9.53, 13.394], [3.539, 3.333, 14.046], [-5.977, 11.768, 14.829], [-12.215, 15.998, 14.638], [-1.701, 3.779, 15.253], [-9.611, 15.414, 15.357], [-5.311, 7.462, 15.161], [-8.712, 10.28, 15.864], [1.077, 3.333, 15.346], [0.975, 0.724, 16.194], [-8.36, 12.988, 15.905], [-2.343, 7.627, 15.191], [-3.959, 9.862, 15.719], [-9.779, 17.581, 17.244], [2.334, 5.397, 16.998], [-0.148, 8.922, 16.28], [-3.658, 12.09, 17.09], [-7.206, 15.288, 16.95], [1.811, 1.682, 18.601], [-1.056, 4.901, 17.834], [-4.436, 8.194, 17.859], [-7.536, 11.403, 18.128], [-10.648, 14.393, 17.929], [-0.802, 2.587, 19.582], [-3.598, 5.789, 19.119], [-6.676, 8.627, 19.814], [-9.956, 11.802, 19.7], [-12.87, 14.79, 20.15], [1.321, 4.323, 19.4], [-1.595, 7.584, 18.206], [-5.024, 10.754, 19.066], [-8.242, 13.917, 19.261], [-10.977, 16.739, 19.586], [3.708, 3.835, 20.817], [0.445, 7.096, 20.246], [-2.445, 9.728, 20.096], [-5.687, 13.103, 20.562], [-8.633, 15.996, 21.115], [0.301, 3.574, 21.969], [-3.047, 6.64, 21.679], [-5.233, 9.755, 21.976], [-9.067, 12.915, 22.076], [-11.761, 16.199, 22.352]]}}], "notes_on_the_results": {"notes": ["in cells 1, 2 and 3 the two interfaces together are rich in the semiconductor's anions, as the search could choose among a face's endings and add atoms; a real contact with fewer to draw on could have another barrier", "the search could add or remove atoms at the chemical potentials given, as if from a reservoir, and the interface energy includes what that gained; had the two crystals been their only source, with pure elements left over, the same cells would give 1.09 J/m², or less if those elements reacted in turn"]}, "run_times": ["structure search with the learned potential PET-MAD, 4 runs (153 to 231 atoms): 901 to 1,206 s each on 16 vCPUs (AMD EPYC).", "r²SCAN relaxation in our DFT code, 2 runs (205 to 231 atoms): 308 to 404 s each on 60 vCPUs (AMD EPYC, Intel Xeon).", "r²SCAN single point in our DFT code (231 atoms): 1,034 s on 60 vCPUs (Intel Xeon).", "r²SCAN relaxation in our DFT code (153 atoms): 162 s on 16 vCPUs (AMD EPYC).", "r²SCAN single point in our DFT code (153 atoms): 460 s on 16 vCPUs (Intel Xeon).", "r²SCAN single point in our DFT code (205 atoms): 274 s on 60 vCPUs (Intel Xeon)."]}